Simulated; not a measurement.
{"formula": "Sr5P8", "space_group": "C2/m", "property": "point defect", "of": {"defect": "Se on P's site", "site": ["P", "4i", 0.2891, 0, 0.7391]}, "method": {"name": "HSE06 supercell at one k-point, with the atoms held where r²SCAN+rVV10 left them after a search in PBEsol, and corrected for its size", "program": "VASP 6.6.1, with our DFT code for the band gap and the permittivities, and pydefect 0.10.1 for the correction"}, "notes": ["Charges from +1 to −1 were calculated, in a supercell of 52 atoms whose images lie 11.4 Å apart. There, at one mean-value k-point, away from Γ, VASP relaxed 13 defect structures with PBEsol, and then, with r²SCAN+rVV10, the best at each charge that the defect held. A relaxation stops, often at its first step in the second functional, once it is predicted to gain under 4 meV more in the first or 8 meV in the second, and that gain is counted. One that runs out of steps may have up to 50 meV left. The size correction (after Kumagai and Oba) uses a static permittivity of 14 to 23 by axis. Of three sites it is on the one that is lowest at a charge of +1, by 0.03 and 2.47 eV in PBEsol. Its other charges were started only there, and on another site its levels may differ.", "Only the nearest neighbours are listed, so longer bonds may be left out.", "The remaining notes are on the crystal's structure and ground state.", "The gap in r²SCAN+rVV10 is typically 20 to 30% too narrow, by our tests."], "structure": {"cell": {"a": 7.219, "b": 12.406, "c": 7.826, "beta": 108.19}, "sites": [["Sr", "2a", 0, 0, 0], ["Sr", "4g", 0, 0.3234, 0], ["Sr", "4h", 0, 0.1651, 0.5], ["P", "4i", 0.2891, 0, 0.7391], ["P", "4i", 0.4481, 0, 0.3393], ["P", "8j", 0.2245, 0.3527, 0.7352]], "relaxed_in": "r²SCAN+rVV10", "starting_structure": "a calculated one, made by putting other elements into a structure from the Materials Project or the Crystallography Open Database and relaxing it with the learned potential PET-OMat"}, "values": {"host_band_gap_eV": 1.87, "stable_charges": [1, -1], "further_charges_may_be_stable": true, "transition_levels": [{"charges": "+1/-1", "above_valence_band_eV": 1.23, "below_conduction_band_eV": 0.64}]}, "ground_state": {"method": "r²SCAN+rVV10", "program": "our DFT code", "energy_above_hull_meV_per_atom": 5, "magnetic_order": "none"}, "notes_on_the_results": {"notes": ["VASP then ran HSE06 on four of the defect's structures and on the perfect cell, with the atoms held. Those are the states that were stable in r²SCAN or might become so, and the hybrid hasn't tested any other charge. The valence-band top is the perfect cell's highest level, moved by r²SCAN's step from its k-point to the true top, and the gap of 1.9 eV is HSE06's by our DFT code.", "As the Fermi level rises through the gap, the defect's charge goes from +1 to −1. (+1/−1) lies 1.23 eV above the valence-band top and 0.64 eV below the conduction-band bottom. It takes more than one electron at once, but there the charge 0 lies 0.07 eV higher, so near that a negative U isn't shown.", "Counting from the valence-band top, the study from r²SCAN+rVV10's energies, in the same gap, has (+1/0) at 1.10 eV; (0/−1) at 1.26 eV. That study's energy at a charge of 0 isn't plain r²SCAN's, whose self-interaction tends to spread a carrier. The trapped electron's energy is taken from its orbital, as calculated in the same structure without that carrier. Not all of that study's levels are settled.", "At a charge of +1, it has 1 P at 2.37 Å, where P had 1 P at 2.17 Å. At a charge of −1, it has 5 Sr at 3.01 Å, where P had 1 P at 2.17 Å and 4 Sr at 3.06 to 3.10 Å (of which 1 P is now 3.94 Å away), and lies 0.5 Å off the site, and one P atom has moved 1.3 Å away from the defect's site.", "With self-interaction taken out, the study in r²SCAN traps an electron 0.77 eV from the conduction-band bottom, at a charge of 0. Methods can differ by half an eV or more on such a carrier, even on one structure."], "on_the_method": {"known_error": "Twenty donors' levels were 0.13 eV from measured ones on average, but the eight deeper than 0.1 eV were 0.3 off and the worst 1.2."}}, "run_times": {"this_property": ["Our DFT code, r²SCAN single point, 2 runs (13 atoms): 5 s (30 k-points) and 23 s (120 k-points) on 4 vCPUs (AMD EPYC).", "Our DFT code, r²SCAN single point with band energies, 2 runs (13 atoms, 30 k-points): 6 s (bands at 46 k-points) and 10 s (bands at 78 k-points) on 16 vCPUs (AMD EPYC).", "Our DFT code, r²SCAN single point with band energies, 2 runs (13 atoms, 30 k-points): 13 s (bands at 10 k-points) and 14 s (bands at 30 k-points) on 4 vCPUs (AMD EPYC).", "Our DFT code, HSE06 single point with band energies (13 atoms, 48 k-points, bands at 6 k-points): 2.8 min on 16 vCPUs (AMD EPYC).", "Our DFT code, r²SCAN single point with band energies (13 atoms, 63 k-points, bands at 4 k-points): 12 s on 4 vCPUs (Intel Xeon).", "Our DFT code, r²SCAN DFPT Γ-point phonons, permittivity and Born charges with their ground state (13 atoms, 84 k-points, further k-points of its own for the field's response): 74 s on 16 vCPUs (AMD EPYC).", "pydefect, finite-size charge corrections, 25 runs: 2 to 4 s each on 4 vCPUs, summing to 61 s.", "Its runs, timed or not, include those on the perfect crystal, and the semilocal search for the defect's structures."]}}